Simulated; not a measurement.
{"formula": "Hf4SiC2", "space_group": "Cmcm", "property": "orbital make-up of the electronic states", "method": {"name": "r²SCAN, with Löwdin's projections of the states", "program": "our DFT code", "known_error": "In our tests on 61 crystals, our DFT code and VASP agreed within 0.05 eV on a centre and 1 point on a share nine times in ten, but another choice of orbitals often changes a share by 10 to 60% of itself, and typically moves a centre by 0.1 eV, or by 0.3 for an early metal's d and 0.7 for a metal's p."}, "notes": ["Our DFT code projects the states on free atoms' orbitals, made orthogonal by Löwdin's method, and our own script averages over energy, so counts and shares are approximate.", "A shell's centre is the mean energy of the middle 80% of its filled states, over all its element's atoms, and its marks are the means around their 10% and 90% points. Its count includes its share of the bonds, so a formally empty shell has one too.", "Energies are from the Fermi level, and states are counted down to −17 eV. A shell may have gaps between its marks, so its centre is a mean and needn't be a level. Weight in a distant band can pull a mark far out, and the centre too.", "Densities of states are of both spins, and are converged to about 5%, except beside narrow peaks and in dips. Those at the Fermi level are averaged over about 0.1 eV, so beside a steep edge they take in its tail.", "The rest of the states lies in shells that aren't named, such as most elements' outer s, or in no orbital, as between the atoms. Most metals' empty p shells aren't projected on, so their neighbours' counts and shares take in part of that weight.", "These states are calculated without spin–orbit coupling, which would split Hf 5d."], "values": {"filled_shells": {"Hf 5d": {"electrons_per_atom": 3.0, "centre_eV": -2.85, "lower_mark_eV": null, "upper_mark_eV": -0.5}, "Si 3p": {"electrons_per_atom": 3.0, "centre_eV": -3.06, "lower_mark_eV": -5.3, "upper_mark_eV": -1.6}, "C 2p": {"electrons_per_atom": 3.3, "centre_eV": -3.31, "lower_mark_eV": -5.1, "upper_mark_eV": -2.1}}, "states_at_the_fermi_level_per_eV_per_atom": 0.33, "mean_states_per_eV_per_atom_in_ranges_from_the_fermi_level": {"−1.5 to 0 eV": 0.42, "−0.3 to 0 eV": 0.4, "0 to 0.3 eV": 0.33, "0 to 1.5 eV": 0.35}, "shares_at_the_fermi_level_percent": {"Hf 5d": 79, "C 2p": 8, "Si 3p": 8, "the rest": 6}, "states_at_the_fermi_level_per_eV_per_atom_of_its_element": {"Hf 5d": 0.46, "Si 3p": 0.18, "C 2p": 0.092}}, "structure": {"cell": {"a": 3.379, "b": 11.089, "c": 11.523}, "sites": [["Hf", "4a", 0, 0, 0], ["Hf", "4c", 0, 0.4267, 0.25], ["Hf", "8f", 0, 0.2642, 0.6091], ["Si", "4c", 0, 0.1082, 0.25], ["C", "8f", 0, 0.364, 0.0611]], "relaxed_in": "r²SCAN", "starting_structure": "a calculated one from the Alexandria database"}, "ground_state": {"method": "r²SCAN", "program": "our DFT code", "energy_above_hull_meV_per_atom": 66, "magnetic_order": "none"}, "notes_on_the_results": {"notes": ["Part of Hf 5d lies far down, among the s bands, which pull its lower mark down to −8.1 eV, so that isn't given as a value.", "Within 1.5 eV of the Fermi level the density of states, per eV and atom and averaged over about 0.1 eV, is highest (0.53) at −0.70 eV. It stays above half of that from −1.43 to +0.47 eV. Within 1.5 eV of the Fermi level it is lowest (0.19) at the lower end of that range."]}, "run_times": {"this_property": ["Our DFT code, r²SCAN single point with density of states (14 atoms, 363 k-points, 2,400-point k-mesh for the density of states): 89 s on 16 vCPUs (AMD EPYC)."]}}